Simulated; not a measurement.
{"formula": "NbV2Sb", "space_group": "Ama2", "property": "altermagnetism and spin splitting", "method": {"name": "r²SCAN", "program": "The DFT code and BoltzTraP2 26.3.1", "known_error": "Its classing of a given order agreed with a second analysis for all 137 antiferromagnets in our tests, and r²SCAN overstated the largest splitting by 40% in the one metal that we set against photoemission (Yang et al., arXiv:2405.12575)."}, "caution": "The crystal's structure or ground state is in some doubt; see the notes after the results.", "values": {"is_altermagnet": true, "largest_spin_moment_within_a_sphere_μB": 0.53, "wave_type": "d", "mean_splitting_in_the_top_1_eV_of_filled_states_eV": 0.02, "mean_splitting_in_the_bottom_1_eV_of_empty_states_eV": 0.019, "largest_splitting_in_those_filled_states_eV": 0.135, "largest_spin_polarisation_of_a_current_percent": null, "is_clearly_below_other_sorts_of_order": false, "best_other_order_less_best_altermagnet_meV_per_magnetic_atom": -0.1}, "structure": {"cell": {"a": 5.037, "b": 7.113, "c": 7.182}, "sites": [["Nb", "4b", 0.25, 0.1239, 0], ["V", "4a", 0, 0, 0.3652], ["V", "4b", 0.25, 0.3702, 0.2532], ["Sb", "4b", 0.25, 0.2369, 0.6216]], "relaxed_in": "r²SCAN", "starting_structure": "a calculated one from the Open Quantum Materials Database"}, "ground_state": {"method": "r²SCAN", "program": "dft", "energy_above_hull_meV_per_atom": 48, "magnetic_order": "antiferromagnetic", "kind_of_order_is_decided_in_this_method": false}, "notes_on_the_results": {"notes": ["In the calculated order, spins are opposed in all of the V1–V1 pairs at 2.52 Å. An element's sites are numbered as they come in the structure. The real crystal's pattern can be another.", "It is an altermagnet, of d-wave type. No translation or inversion takes one spin's atoms to the other's, but a mirror does. So the two spins' bands are split, with a sign that changes across two surfaces through Γ. Of the orders that were searched, the best that isn't an altermagnet lies within 4 meV per magnetic atom of it, which is too close to rank. That compares the best order of each sort on the structure and k-points of the search's rougher runs, and so leaves out what each gains by relaxing. An order that alternates from cell to cell is no altermagnet. For each of the 5 distinct ways to double the cell, the one that is most like this order was also run, with no atom moved from this order's own relaxed structure. The lowest of those, which alternates across the (001) planes, lies within 4 meV per magnetic atom of it, which is too close to rank. The energy that is given for the best other order counts the lowest of the doubled cells too.", "The splittings leave out spin–orbit coupling, and are between each band and the same band of the other spin at its k-point. A mean splitting is over a mesh of 1,009 k-points that is skewed to keep off the planes where symmetry allows no splitting. The largest splitting found in the top 1 eV of the filled states is 0.14 eV, between −0.35 and −0.21 eV from the Fermi level, at a point near k = (0.28, 0.33, 0). Bands are paired in order of energy, which understates a splitting where they cross. By BoltzTraP2, at 300 K and with one relaxation time for both spins, a current is polarised by 1% at most, which is less than the k-mesh resolves. Here k is in the reciprocal axes of the conventional cell.", "The remaining notes are on the crystal's structure and ground state.", "The magnetic order is undecided, since the lowest states are too close to rank with confidence. DFT often gives a metal weak moments that the real one lacks, so this one's may not be real."]}, "run_times": {"this_property": ["r²SCAN single point with band energies (8 atoms, 700 k-points, bands at 504 k-points, spin-polarised): 64 s on 16 vCPUs (AMD EPYC).", "BoltzTraP2, band interpolation and Boltzmann transport for one spin (8 atoms, 10 bands, 410 irreducible k-points): 4 s on 16 vCPUs (AMD EPYC).", "r²SCAN single point (8 atoms, 288 k-points, spin-polarised): 52 s on 4 vCPUs (AMD EPYC).", "r²SCAN single point, 9 runs (16 atoms, 144 k-points, spin-polarised): 25 to 38 s each on 16 vCPUs (AMD EPYC), summing to 4.6 min.", "Together these used 95 vCPU-minutes."]}}